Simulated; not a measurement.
{"formula": "Y2Ir3AuGe4", "space_group": "P-4m2", "property": "optical response and colour of a metal", "method": {"name": "r²SCAN", "program": "dft", "known_error": "In our tests on 21 metals, its reflectance near 633 nm missed the measured one by 4 percentage points in the median, but by 19 to 28 in copper, TiN and AuAl₂, and in an earlier test by 38 in VN."}, "notes": ["The spectrum is that of independent particles, without local fields or spin–orbit coupling. The free electrons' damping isn't calculated, but taken as 0.1 eV. The transitions between bands are smeared by 0.1 eV, and their lifetimes, which would smooth peaks and dips, are left out.", "A reflectance is a flat surface's at normal incidence, and the colour is that of its mirror reflection in daylight. They and ε are means over polarisations. The film is free-standing and has that mean ε, and the sunlight is AM1.5G. The sphere is far smaller than the wavelength, and a value for a range is a mean over photon energy.", "The lowest plasmon is taken as the first energy at which ε₁ rises through zero with an ε₂ under 2, or under 5 if that zero is sharp. The strongest peak of energy loss can lie far higher. Over 8 eV ε₁ often grazes zero, so the plasmon can be many eV wide, and another zero could have counted. Its energy hasn't been tested against measurement."], "values": {"unscreened_plasma_energy_of_free_electrons_eV": 4.25, "least_unscreened_plasma_energy_over_polarisations_eV": 2.2, "polarisation_of_plasmon_and_onset": "across c", "lowest_plasmon_eV": 18.12, "interband_onset_eV": null, "reflectance_percent": {"450 nm": 36, "550 nm": 43, "633 nm": 53, "650 nm": 56}, "permittivity_at_633_nm": {"ε1": -4.6, "ε2": 10}, "interband_ε2": {"0.5 eV": 62, "0.75 eV": 54, "1 eV": 41, "1.25 eV": 30, "1.5 eV": 19, "2 eV": 10, "3 eV": 9.6, "5 eV": 8.1}, "plasmonic_quality_−ε1/ε2_at_633_nm": 0.44, "colour_CIELAB": {"L*": 72, "a*": 6, "b*": 9, "C*": 11}, "sunlight_absorbed_by_an_opaque_piece_percent": 42, "daylight_through_a_10_nm_film_percent": 42, "width_of_hyperbolic_range_eV": 0.0, "absorption_of_a_small_sphere_in_water_um2_per_um3": {"400 to 700 nm": 22, "700 to 1350 nm": 5.8}, "mean_interband_ε2_from_800_to_2500_nm": 40}, "structure": {"cell": {"a": 4.237, "c": 10.162}, "sites": [["Y", "2g", 0, 0.5, 0.2613], ["Ir", "1a", 0, 0, 0], ["Ir", "2g", 0, 0.5, 0.6246], ["Au", "1b", 0.5, 0.5, 0], ["Ge", "1c", 0.5, 0.5, 0.5], ["Ge", "1d", 0, 0, 0.5], ["Ge", "2g", 0, 0.5, 0.8589]], "relaxed_in": "r²SCAN", "starting_structure": "a calculated one from the Alexandria database"}, "ground_state": {"method": "r²SCAN", "program": "dft", "energy_above_hull_meV_per_atom": 77, "magnetic_order": "none"}, "notes_on_the_results": {"notes": ["The free electrons' plasma energy is 4.25 eV (5.0 across c and 2.2 along c). The plasmon is given for light polarised across c, where the crystal conducts best. That polarisation's ε₁ first rises through zero at 2.28 eV, but with an ε₂ of 8.5 that is too damped to count as a plasmon. The lowest zero that is sharp, or has little loss, is the plasmon at 18.12 eV.", "For light polarised across c, the ε₂ of the transitions between bands is already over 1 at 0.3 eV, the lowest energy that is looked at, so no onset is given. A clear window, in which it stays under 1 just above the plasmon, is looked for only where the plasmon lies under 5 eV.", "At 633 nm, by axis, ε is −3.0 + 9.2i across c and −7.9 + 13i along c. Depending on the polarisation, it reflects 49% across c and 62% along c, a contrast of 13 points.", "The absorption of a small sphere of it in water has no strong, clear peak between 0.5 and 5 eV, but rises to 46 μm² per μm³ by 5 eV. The sphere's plasmon needs ε₁ near −3.5 and a small ε₂.", "From 6.62 eV to 7.53 eV, ε₁ is negative for one polarisation and positive for another, and that is the widest of several such stretches. But to count as hyperbolic it has to be larger in size than ε₂ in both, and no such range is 0.05 eV wide. Within that stretch it comes nearest at 6.96 eV, where ε is 0.76 + 8.6i across c and −0.62 + 7.1i along c."]}, "run_times": {"this_property": ["r²SCAN single point with independent-particle optics (10 atoms, 300 k-points, 75-point k-mesh for the optics, 156 bands, k·p interpolation between the k-points): 1.8 min on 4 vCPUs (Intel Xeon)."]}}